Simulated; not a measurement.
{"step": "Ta(HN(CH3)2)(N(CH3)2)(NH2)* → Ta(N(CH3)2)(NH2)* + HN(CH3)2*", "face": "ε-TaN(10-11)", "about": "Part of a network of reactions for the thermal atomic layer deposition of TaN on itself. The slab was cut from the crystal at rev-vdW-DF2's lattice (a = 5.210, c = 2.913 Å), and is 9.2 Å thick, with its lowest 58% of atoms held and N outermost. In rev-vdW-DF2 it had the lowest surface energy of 12 endings with the film's own formula, of 4 low-index faces that aren't polar, each in its smallest cell. In rev-vdW-DF2's tests of this slab with Cl, CO and an adatom, a finer k-mesh than the energies' moved an energy of adsorption by up to 0.02 eV (0.7%), a wider cell (where the site was the same) by 0.006 eV (0.3%), and more held layers by 0.03 eV (1.1%), where the percentages are of those energies' mean size. Vibrations are taken on a rigid slab, so by the reduced mass the stretch of a bond to one of its N, other than H's, can be a quarter or more too low. The film is taken to be this form of the crystal, though it may grow in another, or be amorphous.", "method": "Plane-wave PAW DFT in our DFT code. rev-vdW-DF2 made the structures and vibrations, from starts that learned potentials proposed, and r²SCAN+rVV10, optB88-vdW and RPBE are single points on those structures. optB88-vdW is close kin to rev-vdW-DF2, so their agreement shows little, and RPBE has no dispersion, so it binds large fragments too weakly. A star marks what is adsorbed. Each fragment is alone in its cell on a clean face, where a film that grows is crowded and rough. Energies are electronic, with no zero-point energy unless they say so. The slab is Ta48N48, with its lowest 56 atoms held, in a cell of 1.12 nm² by 27.5 Å, with a dipole correction. Its k-mesh is 2×2 shifted for structures and 3×3 shifted for energies, which are extrapolated from a Gaussian smearing of 0.2 eV. Each energy had a search for lower electronic states. rev-vdW-DF2's also tested for a magnet, and the other methods have spin only where it found one. Wavenumbers are with the slab held still, so by the reduced mass the stretch of a bond to one of its atoms is too low, by up to about half where that atom is much the lighter. Reactants and products are each at their lowest found, and apart, from runs that aren't among those timed here. Atoms count as bonded within 1.22 times the sum of their covalent radii plus 0.1 Å, and hollows of different stacking aren't told apart.", "search": "The learned potential PET-MAD began 18 scans and 40 guesses with the bonds half made, and refined the lowest, which it also tried at 24 other places. Another learned potential climbed from 32 copies of the lowest tops. DFT tried 4 of the lowest paths, and a lower one may exist. Moves between sites and conformers are taken to be faster than the step. One calculator jumped between all these structures, which is the likely cause of any warning on its trajectory's energy.", "known_errors": ["Against 15 barriers of small molecules on Ru, Rh, Ir and NiAl, derived from measurements (three are those of functionals that match molecular beams, one of them RPBE), the mean absolute error was 0.41 eV (46% of the mean size) in rev-vdW-DF2, 0.50 (55%) in r²SCAN+rVV10, 0.35 (39%) in optB88-vdW and 0.16 (18%) in RPBE. On average rev-vdW-DF2 put the 7 from the gas 0.56 eV (77%) too low, the 5 splittings on the surface 0.29 eV (31%) too low and the 3 recombinations 0.28 eV (22%) too high. In rev-vdW-DF2, 29 differences between them of over 0.2 eV (0.87 on average) were 58% off, and 86% had the right sign. So rev-vdW-DF2 missed our pass mark (0.2 eV and 25%, with differences under 50% off and 85% right in sign). RPBE met it. Trends between faces are barely tested. No measured case had a halogen, a precursor or a large ligand, or was on Mo or a silicide.", "In all 26 whole reactions that were checked against tabulated enthalpies (of metal halides, carbonyls and RuO₄), all four methods put the way from the gaseous precursor to the film too far uphill, by a mean 1.6 to 1.9 eV a molecule (47% to 57% of the mean size). Their spread doesn't show this error, and how it's shared among the steps is unknown.", "A random 162 steps were searched again on PET-MAD alone, about three times as hard and from another seed. In rev-vdW-DF2 its top was over 0.1 eV lower (about 14% of a typical barrier) in 24, and that much higher in 11. Only 10 of the lower ones were converged saddles that lead to the products, and those were at most 0.5 eV lower.", "As a test of the program alone, VASP made r²SCAN+rVV10 single points on the same structures for 1099 steps of smaller fragments without spin. Its barriers differed from our DFT code's by a mean 0.004 eV (0.6% of their mean size), and by at most 0.03."], "outcome": "The top is a saddle that was converged on DFT's forces, with a negative curvature along its mode. DFT relaxations from its two sides gave the structures before and after it. Those could stop at 0.05 eV/Å, so either may be a shelf and no true minimum.", "top_above_the_reactants_eV": {"rev-vdW-DF2": 0.8, "r²SCAN+rVV10": 0.81, "optB88-vdW": 0.83, "RPBE": 0.33, "range": "0.50 eV, 72% of their mean size (0.03 eV without RPBE)"}, "reaction_energy_eV": {"rev-vdW-DF2": -0.59, "r²SCAN+rVV10": -0.59, "optB88-vdW": -0.58, "RPBE": -0.75, "range": "0.17 eV, 27% of their mean size (0.01 eV without RPBE)", "signs": "agree"}, "rates": {"about": "By transition-state theory, at kT/h over the highest in free energy of the top and the two sides, with no tunnelling, diffusion or count of equivalent paths. Where two fragments meet, a constant is per site, and is to be multiplied by both coverages. The adsorbate's atoms vibrate harmonically on a rigid slab, with imaginary modes and those under 50 cm⁻¹ raised to that, which understates the entropy of what is loosely bound.", "°C": [200, 300, 400], "forward": {"rev-vdW-DF2_zero_point_change_to_the_top_eV": -0.07, "rev-vdW-DF2_prefactor_over_the_top_at_300_°C_per_s": "1.7e+14", "log10_rate_constant_per_s": {"rev-vdW-DF2": [6.3, 7.7, 8.8], "r²SCAN+rVV10": [6.2, 7.6, 8.7], "optB88-vdW": [5.9, 7.5, 8.5], "RPBE": [11.3, 11.9, 12.3], "range": [5.4, 4.4, 3.8], "range_without_RPBE": [0.4, 0.2, 0.3]}}, "backward": {"rev-vdW-DF2_zero_point_change_to_the_top_eV": -0.04, "rev-vdW-DF2_prefactor_over_the_top_at_300_°C_per_s": "2.8e+13", "log10_rate_constant_per_s": {"rev-vdW-DF2": [-1.0, 1.5, 3.4], "r²SCAN+rVV10": [-1.1, 1.5, 3.3], "optB88-vdW": [-1.3, 1.3, 3.2], "RPBE": [2.3, 4.3, 5.7], "range": [3.6, 3.0, 2.5], "range_without_RPBE": [0.3, 0.2, 0.2]}}}, "in_rev-vdW-DF2": {"apart": {"Ta(HN(CH3)2)(N(CH3)2)(NH2)*": "Ta to 1 N and 4 Ta; N to 1 Ta (×2)", "Ta(N(CH3)2)(NH2)*": "Ta to 1 N and 4 Ta; N to 1 Ta (×2)", "HN(CH3)2*": "N to 1 Ta"}, "along_the_path": {"before": {"eV_against_the_top_on_the_structures_mesh": -0.66, "parting_Ta1–N6_Å": 2.33, "bonded": "Ta to 2 N and 4 Ta; N to 1 Ta"}, "top": {"eV_against_the_top_on_the_structures_mesh": 0.0, "parting_Ta1–N6_Å": 3.11, "bonded": "Ta to 2 N and 4 Ta; N to 1 Ta"}, "after": {"eV_against_the_top_on_the_structures_mesh": -0.32, "parting_Ta1–N6_Å": 3.6, "bonded": "Ta to 2 N and 4 Ta; N to 1 Ta (×2)"}}, "at_the_top": {"bonds_to_the_slab_Å": {"Ta1–N(s)": [1.97, 2.13], "Ta1–Ta(s)": [2.82, 3.05, 3.07, 3.51], "N21–Ta(s)": [2.16]}, "own_bonds_Å": {"C2–N6": 1.47, "N6–C8": 1.47, "Ta1–N16": 2.03, "C12–N16": 1.46, "N16–C17": 1.45, "Ta1–N21": 2.18}, "bader_charge_e": 0.69, "bader_charges_e": {"Ta1": 1.81, "C2": 0.31, "N6": -1.0, "C8": 0.32, "C12": 0.32, "N16": -1.16, "C17": 0.35, "N21": -1.28}, "work_function_eV": {"clean": 4.28, "with_it": 3.29}, "d_band_centre_of_the_bonded_atoms_when_clean_eV": 0.95, "largest_move_of_a_slab_atom_Å": 0.14, "wavenumbers_cm-1": "121i 55 59 67 71 80 95 107 134 145 164 172 178 188 214 230 231 278 306 307 392 423 488 521 582 643 746 854 936 964 999 1037 1051 1062 1111 1119 1129 1159 1230 1234 1378 1383 1402 1406 1409 1421 1425 1434 1438 1445 1448 1455 1457 1481 2848 2856 2879 2888 2890 2891 2960 2962 2962 3002 3018 3018 3255 3320 3416", "structure_Å": "Ta1 0.00 0.00 1.07; C2 1.72 -2.90 2.86; H3 2.57 -2.79 2.17; H4 1.72 -2.05 3.56; H5 1.85 -3.82 3.46; N6 0.47 -2.90 2.10; H7 0.48 -3.71 1.46; C8 -0.72 -3.04 2.95; H9 -1.61 -3.12 2.31; H10 -0.82 -2.15 3.59; H11 -0.67 -3.94 3.59; C12 -2.00 0.73 3.17; H13 -2.46 0.00 3.87; H14 -2.56 0.68 2.22; H15 -2.15 1.74 3.60; N16 -0.59 0.44 2.96; C17 0.14 0.55 4.21; H18 1.21 0.35 4.06; H19 0.04 1.56 4.65; H20 -0.24 -0.17 4.96; N21 2.08 0.39 1.62; H22 2.35 1.30 2.02; H23 2.54 -0.35 2.16; Ta(s) -1.54 0.29 -1.27; Ta(s) 0.48 -2.36 -0.84; Ta(s) 0.42 2.90 -0.87; N(s) 0.53 0.85 -0.81; Ta(s) 2.63 0.19 -0.46; N(s) -1.11 -1.32 0.12"}}, "run_times": ["a search for a fragment's poses with the learned potential PET-MAD (119 atoms): 1,040 s on 16 vCPUs (AMD EPYC).", "a search for a step's saddles with the learned potential PET-MAD (119 atoms): 1,292 s on 16 vCPUs (AMD EPYC).", "rev-vdW-DF2 search for a saddle and its ends in our DFT code, with the learned potential PET-MAD choosing the steps, 2 runs (119 atoms): 1,006 to 4,357 s each on 16 vCPUs (AMD EPYC, Intel Xeon).", "rev-vdW-DF2 relaxation of a slab in our DFT code (96 atoms): 72 s on 16 vCPUs (AMD EPYC).", "rev-vdW-DF2 single point on a slab in our DFT code, with a search for lower electronic states, 3 runs (96 to 119 atoms): 88 to 840 s each on 16 vCPUs (AMD EPYC, Intel Xeon).", "r²SCAN+rVV10 single point on a slab in our DFT code, with a search for lower electronic states, 2 runs (96 to 119 atoms): 280 to 452 s each on 16 vCPUs (AMD EPYC).", "optB88-vdW single point on a slab in our DFT code, with a search for lower electronic states, 2 runs (96 to 119 atoms): 127 to 274 s each on 16 vCPUs (AMD EPYC, Intel Xeon).", "RPBE single point on a slab in our DFT code, with a search for lower electronic states, 2 runs (96 to 119 atoms): 103 to 104 s each on 16 vCPUs (AMD EPYC, Intel Xeon).", "searches for saddles and their ends with a learned potential, and not DFT (119 atoms): 14 s on one shared H100.", "rev-vdW-DF2 force constants of an adsorbate by finite differences in our DFT code, 4 runs (119 atoms): 920 to 1,184 s each on 16 vCPUs (AMD EPYC, Intel Xeon)."]}